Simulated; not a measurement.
{"material": "amorphous Ta₆₉Ga₂₆Bi₅ oxide", "family": "optical oxide films and glasses", "design": {"base": "Ta", "second": "Ga", "second_percent": 26, "third": "Bi", "third_percent": 5, "fourth": null, "fourth_percent": 0}, "nominal_atomic_percent": {"Bi": 1.57, "Ga": 8.15, "O": 68.65, "Ta": 21.63}, "method": "One cell of this glass, which learned potentials quenched from the melt and DFT then relaxed. One cell's values scatter about the glass's. Springs kept the hot anions from pairing. So fast a quench leaves more disorder than a real glass has, and the composition may really crystallise or unmix. VASP then calculated the cells in r²SCAN+rVV10 at one k-point, without spin. A cell counts as relaxed if no force is over 0.15 eV/Å. A learned potential proposes how the ions follow a strain or a field, and directions in which it slides are pinned. That can leave one cell's modulus a fifth too high. The moduli are Voigt's averages, an upper bound. Neighbours are counted within 1.32 times the cation's usual distance to its three nearest anions, and their means are over the cations. The mean bond length averages each kind of bond's median. The formation energy is from the elements' crystals and molecules, whose runs had their own cutoff and k-meshes, with no correction. The electrons' responses are plain r²SCAN's. The spectrum is of independent electrons on a finer mesh, with the empty bands raised by HSE06's shift. Tauc's line is fitted where α is 30,000 to 200,000 per cm, and no gap is given where it ends well below the cells' lowest transitions. The index is at 633 nm, from ε∞ in a finite field, with that spectrum's dispersion.", "check_against_measurements": {"summary": "Against measurements on dense films and bulk glasses of oxides and oxynitrides, this method's mean error, and its root-mean-square error in a change, were: density 1% low and 5% (45 cases); Young's modulus 18% low and 21% (29 cases); index 1% high and 3% (34 cases); dielectric constant κ 3% low and 37% (76 cases); Tauc gap 13% low and 23% (31 cases, and 1 with no value). Over amorphous materials of all sorts, they were 1% high and 2% for 50 bond lengths, and 1% high and 13% for 53 coordination numbers. No formation energy or thermal conductivity was compared.", "properties": {"density": {"bar": "met", "least_change_taken_as_resolved": "12%"}, "Young's modulus": {"bar": "missed, with an error in a change of 21% (23% among films), against a bar of 11% and 64% for predicting no change", "least_change_taken_as_resolved": "26%"}, "refractive index": {"bar": "missed, with an error in a change of 4.1% among films, against a bar of 3.5% and 19% for predicting no change", "least_change_taken_as_resolved": "7%"}, "dielectric constant κ": {"bar": "missed, with an error in a change of 37% (45% among films), against a bar of 15% and 90% for predicting no change", "least_change_taken_as_resolved": "57%"}, "Tauc gap": {"bar": "missed, with an error in a change of 23%, against a bar of 9% and 39% for predicting no change", "least_change_taken_as_resolved": "26%"}, "mean bond length": {"bar": "missed, with an error in a change of 2.7% among films, against a bar of 2% and 22% for predicting no change", "least_change_taken_as_resolved": "4%"}, "mean coordination number": {"bar": "missed, with an error in a change of 13% (15% among films), against a bar of 10% and 69% for predicting no change", "least_change_taken_as_resolved": "17%"}}}, "atoms_in_the_cell": {"Bi": 2, "Ga": 8, "O": 70, "Ta": 22}, "density_g_per_cm3": 7.044, "youngs_modulus_gpa": 80.246, "mean_coordination": 5.469, "mean_bond_length_angstrom": 1.985, "formation_energy_ev_per_atom": -2.716, "bulk_modulus_gpa": 68.143, "shear_modulus_gpa": 30.775, "failures": [], "structure_from_the_learned_potential": {"cubic_cell_side_angstrom": 11.384, "positions_angstrom": {"Bi": [[8.036, 3.601, 1.878], [1.882, 7.661, 8.27]], "Ga": [[10.089, 10.516, 6.123], [5.367, 9.925, 0.587], [7.874, 1.447, 10.041], [3.59, 5.159, 2.672], [0.481, 8.459, 2.732], [2.839, 2.42, 8.845], [11.057, 10.218, 8.821], [0.99, 4.749, 7.851]], "O": [[1.861, 9.872, 3.175], [7.816, 4.764, 3.688], [4.671, 0.306, 3.585], [5.983, 8.332, 11.273], [0.439, 10.184, 6.842], [0.721, 6.395, 6.945], [9.982, 3.217, 2.706], [9.364, 9.839, 7.708], [3.536, 2.265, 5.583], [11.105, 8.242, 8.772], [1.242, 4.678, 3.955], [2.893, 11.001, 5.264], [6.021, 2.407, 7.817], [2.374, 11.182, 0.889], [7.17, 11.154, 9.617], [5.603, 5.366, 10.508], [1.716, 1.567, 3.362], [8.652, 9.957, 1.662], [1.488, 5.667, 9.516], [5.872, 2.435, 2.766], [5.531, 4.422, 5.064], [10.596, 3.981, 7.528], [2.753, 4.964, 1.059], [4.502, 8.869, 4.89], [6.395, 1.627, 5.187], [7.806, 8.216, 9.018], [9.981, 7.726, 2.535], [7.108, 10.279, 3.805], [1.277, 1.378, 6.371], [10.847, 0.451, 3.538], [8.59, 5.541, 1.167], [6.014, 6.842, 5.77], [6.321, 11.343, 1.261], [1.996, 4.325, 6.257], [1.479, 10.291, 9.436], [1.157, 2.978, 8.45], [9.725, 1.008, 6.023], [8.369, 3.466, 6.155], [4.379, 10.444, 10.509], [2.85, 1.774, 10.563], [9.383, 5.491, 9.32], [0.857, 7.36, 1.189], [3.425, 3.521, 3.485], [10.975, 0.715, 8.476], [5.39, 5.612, 2.526], [9.072, 6.551, 7.077], [6.575, 2.698, 10.477], [3.182, 7.231, 10.947], [11.226, 2.878, 5.19], [0.758, 7.523, 4.297], [10.065, 10.293, 10.406], [3.144, 6.925, 6.456], [4.725, 7.334, 8.554], [3.125, 0.657, 8.288], [4.428, 9.412, 2.077], [11.296, 5.201, 0.363], [5.937, 9.309, 7.366], [8.777, 1.16, 0.21], [9.63, 9.493, 4.707], [7.376, 7.54, 3.517], [11.248, 9.983, 1.78], [7.508, 11.354, 6.879], [3.213, 9.366, 7.292], [7.015, 4.839, 8.191], [8.595, 2.174, 8.465], [11.332, 0.927, 0.921], [9.674, 7.556, 10.912], [3.244, 6.414, 3.943], [8.241, 1.363, 3.358], [3.987, 3.811, 8.829]], "Ta": [[9.878, 11.054, 0.64], [8.478, 9.042, 3.324], [11.129, 2.045, 7.246], [1.637, 5.996, 0.062], [10.085, 6.552, 0.992], [1.75, 6.146, 5.078], [3.735, 10.04, 3.686], [6.511, 0.558, 2.989], [2.761, 11.313, 10.425], [1.068, 0.175, 2.248], [4.949, 7.101, 10.361], [1.882, 2.98, 4.776], [5.799, 3.838, 9.238], [8.819, 4.787, 7.551], [7.469, 1.855, 6.822], [2.245, 10.946, 6.939], [4.986, 2.772, 4.5], [9.96, 1.936, 4.052], [7.444, 10.003, 8.214], [6.429, 5.909, 4.032], [9.446, 7.346, 8.951], [4.773, 7.975, 6.569]]}}, "structure_relaxed_by_dft": {"cubic_cell_side_angstrom": 11.273, "positions_angstrom": {"Bi": [[7.736, 3.7, 1.979], [1.968, 7.641, 8.38]], "Ga": [[9.739, 10.396, 6.089], [5.163, 9.985, 0.636], [8.028, 1.538, 9.866], [3.427, 4.769, 2.748], [0.435, 8.232, 2.756], [2.748, 2.472, 8.735], [10.932, 10.051, 8.699], [0.888, 4.78, 7.817]], "O": [[1.798, 9.834, 3.232], [7.556, 4.894, 3.74], [4.691, 0.389, 3.659], [5.871, 8.388, 0.007], [0.288, 10.075, 6.73], [0.855, 6.444, 6.876], [9.826, 3.484, 2.766], [9.218, 9.314, 7.651], [3.475, 2.234, 5.793], [11.091, 8.087, 8.765], [1.585, 4.613, 3.878], [2.807, 10.959, 5.297], [6.163, 2.328, 7.733], [2.71, 0.24, 1.281], [7.107, 11.234, 9.469], [5.693, 5.348, 10.371], [1.022, 1.504, 3.54], [8.583, 9.774, 1.576], [1.476, 5.533, 9.455], [5.905, 2.451, 2.873], [5.416, 4.251, 5.073], [10.439, 4.112, 7.365], [2.616, 4.634, 1.104], [4.422, 8.798, 4.893], [6.4, 1.392, 5.178], [7.56, 8.172, 9.091], [9.859, 7.525, 2.588], [7.063, 10.167, 3.809], [1.186, 1.396, 6.333], [10.454, 0.708, 2.259], [8.314, 5.588, 1.094], [5.973, 6.824, 5.779], [6.276, 0.038, 1.285], [1.942, 4.285, 6.26], [1.465, 10.172, 9.212], [1.014, 2.963, 8.374], [9.771, 1.04, 5.679], [8.267, 3.462, 6.016], [3.99, 10.421, 10.57], [2.664, 1.945, 10.503], [9.145, 5.543, 9.102], [0.833, 7.127, 1.232], [3.355, 3.006, 3.459], [10.779, 0.653, 8.314], [5.234, 5.254, 2.365], [8.958, 6.692, 6.888], [6.779, 2.816, 10.312], [3.178, 6.991, 10.951], [11.106, 3.015, 5.153], [1.09, 7.386, 4.233], [9.77, 10.075, 10.168], [3.286, 6.752, 6.554], [4.741, 7.459, 8.591], [2.951, 0.675, 8.328], [4.342, 9.349, 2.149], [11.079, 5.03, 0.306], [5.848, 9.472, 7.272], [8.961, 1.177, 0.109], [9.532, 9.39, 4.571], [7.038, 7.489, 3.355], [11.226, 9.706, 1.714], [7.942, 11.145, 6.81], [3.085, 9.245, 7.192], [6.845, 4.893, 7.902], [8.787, 2.215, 8.244], [0.529, 0.202, 0.175], [9.58, 7.472, 10.79], [3.678, 6.08, 4.126], [8.309, 1.423, 3.339], [4.013, 3.755, 8.68]], "Ta": [[9.845, 10.846, 0.561], [8.333, 8.846, 3.232], [10.865, 2.105, 7.185], [1.597, 5.764, 0.116], [9.921, 6.408, 0.952], [1.997, 6.058, 5.175], [3.698, 10.045, 3.743], [6.591, 0.579, 3.026], [2.398, 0.119, 10.499], [1.093, 0.037, 2.153], [4.961, 7.067, 10.378], [1.848, 2.853, 4.875], [5.826, 3.858, 9.088], [8.676, 4.925, 7.315], [7.567, 1.813, 6.663], [2.071, 10.855, 6.969], [4.926, 2.564, 4.603], [10.164, 1.975, 3.725], [7.367, 9.906, 8.227], [6.023, 5.896, 3.974], [9.298, 7.435, 8.807], [4.767, 7.98, 6.596]]}}, "run_times": ["melt and quench on the learned potential PET-MAD-S 1.6 (with VASP's single points, to correct its pressure), 6 runs (102 atoms): 7,367 to 8,514 s each on 4 vCPUs (AMD EPYC).", "r²SCAN+rVV10 relaxation in VASP, 6 runs (102 atoms): 966 to 2,198 s each on 16 vCPUs (AMD EPYC, Intel Xeon).", "r²SCAN response to a field in VASP, 4 runs (102 atoms): 1,494 to 3,652 s each on 16 vCPUs (AMD EPYC, Intel Xeon).", "r²SCAN+rVV10 force constants in VASP, 4 runs (102 atoms): 878 to 1,330 s each on 16 vCPUs (AMD EPYC, Intel Xeon).", "r²SCAN+rVV10 elastic constants in VASP, 6 runs (102 atoms): 1,628 to 2,728 s each on 16 vCPUs (AMD EPYC, Intel Xeon).", "HSE06 levels in VASP, 4 runs (102 atoms): 362 to 476 s each on 16 vCPUs (AMD EPYC).", "r²SCAN optical spectrum in VASP, 4 runs (102 atoms): 600 to 1,362 s each on 16 vCPUs (AMD EPYC, Intel Xeon)."]}